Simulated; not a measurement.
{"formula": "TaSe2", "space_group": "P6_3mc", "property": "relaxed structure and formation energy", "method": {"name": "r²SCAN+rVV10", "program": "dft", "known_error": "On layered crystals in our tests, it missed measured formation enthalpies by 0.08 eV per atom and volumes by 1.9% on average. Its competing phases and elements may have used any of our builds. Put on one zero, their energies agreed within 0.13 meV per atom in nine of ten, but about one magnetic run in fifty ended in another state."}, "notes": ["A learned potential took the relaxation's first steps, and DFT finished it. No distortion of lower symmetry was looked for, except any that an order of spins or orbitals brings, so the crystal may be unstable against one.", "The values with spin–orbit coupling rest on a further run, with no atom moved and the spins started along c. All the others leave it out.", "The hull is built from a list of measured and predicted phases of these elements, in the same method. Most of those were relaxed by a learned potential and then loosely by DFT, which in a few left the potential's cell as it was.", "In our tests the cohesive energies of 22 transition metals missed by 0.4 eV per atom on average, and a compound carries its elements' errors in proportion.", "The states at the Fermi level are averaged over about 0.1 eV.", "A label such as Ta1 counts that element's sites, in the structure's order.", "The formation energy is relative to bcc Ta and trigonal Se.", "The magnetic orders were compared without spin–orbit coupling, which is strong on Ta, and can change which is lowest."], "caution": "Some of these results are doubtful; see the notes after them.", "values": {"formation_energy_eV_per_atom": -0.938, "energy_above_hull_meV_per_atom": 0, "cohesive_energy_eV_per_atom": 5.52, "band_gap_eV": 0.0, "states_at_fermi_level_per_eV_per_atom": 0.45, "unenhanced_sommerfeld_coefficient_mJ_per_K2_per_mol_of_atoms": 1.06, "density_g_per_cm3": 8.41, "volume_Å3_per_atom": 22.31, "magnetic_order": "ferromagnetic", "kind_of_order_is_decided_in_this_method": false, "net_moment_μB_per_formula_unit": 0.78, "formation_energy_with_spin_orbit_eV_per_atom": -0.937, "band_gap_with_spin_orbit_eV": 0.0, "states_at_fermi_level_with_spin_orbit_per_eV_per_atom": 0.51, "dimensions_of_bonding": 2, "is_polar": true, "nearest_neighbours_Å": {"Ta–Se": 2.6}, "neighbours": {"Ta1": "6 Se at 2.60 Å and 6 Ta at 3.46 Å [TaSe₆ trigonal prism]", "Ta2": "6 Se at 2.60 Å and 6 Ta at 3.46 Å [TaSe₆ trigonal prism]", "Se1": "3 Ta at 2.60 Å", "Se2": "3 Ta at 2.60 Å", "Se3": "3 Ta at 2.60 Å", "Se4": "3 Ta at 2.60 Å"}, "lowest_mixture_of_other_formulas": [{"formula": "Ta7Se12", "space_group": "C2/m", "share_of_atoms": 0.704, "formation_energy_eV_per_atom": -0.915, "structure_is_by_analogy": true}, {"formula": "TaSe3", "space_group": "P2_1/m", "share_of_atoms": 0.296, "formation_energy_eV_per_atom": -0.762, "structure_is_from": "the Materials Project"}], "energy_above_that_mixture_meV_per_atom": -68}, "measured": ["Measured on TaSe2 (P63/mmc): Sommerfeld coefficient 1.5 mJ/(K² mol of atoms) (with the Fermi surface partly gapped by charge-density waves, from the heat capacity).", "Measured on TaSe2 (2H, P63/mmc): band gap 0 eV (a metal, no gap).", "Measured on TaSe2 (α): density 8.6 g/cm³.", "Measured on TaSe2 (2H, P63/mmc): density 8.669 g/cm³.", "Measured on TaSe2 (2H, P63/mmc): density 8.66 g/cm³.", "Measured: volume 21.75 Å³/atom (diffraction)."], "structure": {"cell": {"a": 3.455, "c": 25.886}, "sites": [["Ta", "2b", "1/3", "2/3", 0], ["Ta", "2b", "1/3", "2/3", 0.2492], ["Se", "2a", 0, 0, 0.0642], ["Se", "2a", 0, 0, 0.4356], ["Se", "2b", "1/3", "2/3", 0.6849], ["Se", "2b", "1/3", "2/3", 0.8136]], "relaxed_in": "r²SCAN+rVV10", "before_relaxation": {"source": "a calculated one from the Alexandria database", "space_group": "C222_1", "cell": {"a": 3.474, "b": 6.014, "c": 27.781}, "sites": [["Ta", "8c", 0.2425, 0.0018, 0.1235], ["Se", "8c", 0.2424, 0.3315, 0.9368], ["Se", "8c", 0.2426, 0.3315, 0.816]]}}, "notes_on_the_results": {"notes": ["The crystal's relaxation moved far from the starting structure.", "The crystal's relaxation began in space group C222_1 with 12 atoms in the primitive cell, and didn't keep that symmetry, though it ended within 0.03 Å of some that it had lacked.", "Through its 6 Se, each Ta shares edges with 6 Ta.", "The strongest bonds, judged by their lengths, form layers, and the shortest contact between those is Se–Se at 3.71 Å.", "Another structure of this formula, a measured one (COD 2310532) in space group P6_3/mmc, is level with the crystal, and has nearly the same volume.", "The magnetic order is undecided, since the lowest states are too close to rank with confidence. DFT often gives a metal weak moments that the real one lacks, so this one's may not be real."]}, "run_times": {"relaxation_and_ground_state": ["The learned potential PET-MAD, first guess at the structure, which DFT may not use (12 atoms): 14 s on 4 vCPUs (AMD EPYC).", "r²SCAN+rVV10 single point, 2 runs (12 atoms): 32 s (128 k-points, light settings) and 42 s (49 k-points, spin-polarised) on 4 vCPUs (Intel Xeon).", "r²SCAN+rVV10 single point, 22 runs (spin-polarised, light settings): from 7 s to 3.4 min (both of those: 12 atoms, 128 k-points) on 16 vCPUs, summing to 12 min.", "r²SCAN+rVV10 relaxation, 15 runs (12 atoms): from 24 s (192 k-points, 6 steps) to 4.9 min (192 k-points, spin-polarised, 7 steps) on 16 vCPUs, summing to 21 min.", "r²SCAN+rVV10 single point with band energies, 3 runs (12 atoms, 392 k-points, spin-polarised): from 1.7 min (bands at 82 k-points) to 2.8 min (bands at 248 k-points) on 16 vCPUs (Intel Xeon), summing to 6.9 min.", "r²SCAN+rVV10 single point with density of states (12 atoms, 84 k-points, 672-point k-mesh for the density of states, spin-polarised): 85 s on 16 vCPUs (Intel Xeon).", "r²SCAN+rVV10+SOC single point with density of states (12 atoms, 84 k-points, 672-point k-mesh for the density of states): 3.6 min on 16 vCPUs (Intel Xeon).", "Together these used 12 vCPU-hours."]}}